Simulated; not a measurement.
{"formula": "Cu2Cr3TiSe8", "space_group": "R-3m", "property": "band gap", "method": {"name": "HSE06, without phonons or spin–orbit coupling", "program": "dft", "known_error": "In our tests HSE06 left no gap in two magnets that are measured to have one of about 1 eV or more."}, "notes": ["The calculation keeps the crystal's symmetry, so it could miss a gap that needs orbitals or charges to order, or atoms to pair.", "The remaining notes are on the crystal's structure and ground state.", "Without a U, r²SCAN can turn an insulating sulfide or selenide with moments into a metal, as r²SCAN did GaV₄S₈ in our tests, though most such metals had no gap in HSE06 either.", "r²SCAN can give a metal moments that are too large, or that the real one lacks, and can choose the wrong order."], "caution": "The crystal's structure or ground state is in some doubt; see the notes after the results.", "structure": {"cell": {"a": 7.433, "c": 17.768}, "sites": [["Cu", "6c", 0, 0, 0.3753], ["Cr", "9d", 0.5, 0, 0.5], ["Ti", "3a", 0, 0, 0], ["Se", "6c", 0, 0, 0.2422], ["Se", "18h", 0.1591, 0.8409, 0.0862]], "relaxed_in": "r²SCAN", "starting_structure": "a calculated one from the Materials Project"}, "values": {"band_gap_eV": 0.0}, "ground_state": {"method": "r²SCAN", "program": "dft", "energy_above_hull_meV_per_atom": 2, "band_gap_eV": 0.0, "magnetic_order": "ferromagnetic", "kind_of_order_is_decided_in_this_method": false}, "notes_on_the_results": {"notes": ["Neither spin has a gap at the Fermi level in HSE06.", "The remaining notes are on the crystal's structure and ground state.", "The magnetic order is undecided, since the lowest states are too close to rank with confidence."]}, "run_times": {"this_property": ["HSE06 single point with band energies (14 atoms, 4×4×4 k-mesh, bands at 5 k-points, spin-polarised): 2.1 min on 16 vCPUs (AMD EPYC).", "HSE06 single point with band energies (14 atoms, 4×4×4 k-mesh, bands at 5 k-points, spin-polarised): 77 s on 32 vCPUs (AMD EPYC).", "PBEsol+U single point, 6 runs (14 atoms, 2×2×2 k-mesh, spin-polarised): 6 to 12 s each on 4 vCPUs (AMD EPYC), summing to 55 s.", "PBEsol+U search for the lowest filling of the orbitals (14 atoms, 2×2×2 k-mesh, spin-polarised, light settings): 12 s on 4 vCPUs (AMD EPYC).", "Together these used 79 vCPU-minutes."]}}